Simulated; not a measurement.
{"formula": "RbAg2Pb2F7", "space_group": "Immm", "property": "spin–orbit splittings at the band edges", "method": {"name": "r²SCAN with spin–orbit coupling", "program": "dft", "known_error": "In our tests on 11 semiconductors with no atom heavier than tellurium, r²SCAN's split-off energies were typically 5% under the measured ones (in Carrier and Wei, arXiv:cond-mat/0403409), while its gaps are usually too narrow, and its spin splittings have had only one test against measurement (Sakano et al., arXiv:1205.3005)."}, "notes": ["The bands, and so the gap, were made self-consistent with spin–orbit coupling, with no atom moved.", "The crystal has an inversion, which with time reversal keeps every level twofold, so no band's spins are split.", "Coordinates of k are in the reciprocal axes of the conventional cell.", "The remaining notes are on the crystal's structure and ground state.", "r²SCAN puts Cu's and Ag's filled d levels too high, so such a compound's gap is typically 1 to 2 eV too narrow, and can close."], "values": {"r²SCAN_gap_without_the_coupling_eV": 1.67, "r²SCAN_gap_with_the_coupling_eV": 1.61, "valence_top_at": "near k = (0.5, 0.35, 0.1)", "conduction_bottom_at": "Γ", "valence_spin_splitting_meV": 0, "valence_spin_splitting_coefficient_α_eV_Å": 0, "conduction_spin_splitting_meV": 0, "conduction_spin_splitting_coefficient_α_eV_Å": 0}, "structure": {"cell": {"a": 4.574, "b": 4.73, "c": 19.832}, "sites": [["Rb", "2a", 0, 0, 0], ["Ag", "4j", 0.5, 0, 0.2252], ["Pb", "4i", 0, 0, 0.3852], ["F", "2c", 0.5, 0.5, 0], ["F", "4i", 0, 0, 0.2338], ["F", "4j", 0.5, 0, 0.0946], ["F", "4j", 0.5, 0, 0.4118]], "relaxed_in": "r²SCAN", "starting_structure": "a calculated one from the Alexandria database"}, "ground_state": {"method": "r²SCAN", "program": "dft", "energy_above_hull_meV_per_atom": 49, "magnetic_order": "none"}, "notes_on_the_results": {"notes": ["Without the coupling, neither edge is a threefold level that lies clear of the other bands, so no split-off energy is given."]}, "run_times": {"this_property": ["r²SCAN+SOC single point with band energies (12 atoms, 48 k-points, with a search for the band edges over many further k-points): 34 s on 16 vCPUs (Intel Xeon)."]}}